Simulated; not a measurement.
{"formula": "Na2NHSO3", "space_group": "Pccn", "property": "effective masses", "method": {"name": "r²SCAN without spin–orbit coupling or phonons, as the bare bands' conductivity masses, averaged over each edge's carriers at 300 K", "program": "The DFT code and BoltzTraP2 26.3.1", "known_error": "We have no test on bands as narrow as its holes', whose masses depend strongly on the functional, and whose real carriers often hop as small polarons, while in our tests the electrons' masses of 12 semiconductors were 8% off HSE06's."}, "notes": ["A carrier's mass is the harmonic mean over directions.", "The distance to the next band is the least at one k-point, among the states within 0.1 eV of the edge.", "A density-of-states mass gives the effective density of states at 300 K, and can lie under the conductivity mass where a band isn't parabolic.", "The remaining notes are on the crystal's structure and ground state.", "The gap in r²SCAN is typically 20 to 30% too narrow, by our tests."], "structure": {"cell": {"a": 8.1, "b": 16.697, "c": 5.8}, "sites": [["Na", "8e", 0.1088, 0.1686, 0.1347], ["Na", "8e", 0.1912, 0.5287, 0.3426], ["N", "8e", 0.0956, 0.6294, 0.0636], ["H", "8e", 0.18, 0.6713, 0.0144], ["S", "8e", 0.0317, 0.1184, 0.6376], ["O", "8e", 0.0372, 0.5723, 0.6636], ["O", "8e", 0.0943, 0.196, 0.7302], ["O", "8e", 0.1721, 0.073, 0.5385]], "relaxed_in": "r²SCAN", "starting_structure": "a calculated one from the Materials Project"}, "values": {"electron_mass_mₑ": 0.78, "electron_masses_by_direction_mₑ": {"along c": 0.67, "along a": 0.8, "along b": 0.9}, "electron_density_of_states_mass_mₑ": 0.76, "effective_density_of_conduction_states_at_300_K_per_cm3": 1.7e+19, "conduction_bottom_at": "Γ", "distance_to_the_next_conduction_band_eV": 0.1, "hole_mass_mₑ": 13, "hole_masses_by_direction_mₑ": {"along c": 10, "along b": 12, "along a": 18}, "hole_density_of_states_mass_mₑ": 8.7, "effective_density_of_valence_states_at_300_K_per_cm3": 6.5e+20, "valence_top_at": "Γ", "distance_to_the_next_valence_band_eV": 0.0}, "ground_state": {"method": "r²SCAN", "program": "dft", "energy_above_hull_meV_per_atom": 90, "magnetic_order": "none"}, "run_times": {"this_property": ["r²SCAN single point with band energies, 6 runs (64 atoms, 12 k-points): from 16 s (bands at 22 k-points) to 95 s (bands at 320 k-points) on 16 vCPUs (AMD EPYC), summing to 5.7 min.", "BoltzTraP2, band interpolation and Boltzmann transport (64 atoms, 10 bands, 250 irreducible k-points): 7 s on 4 vCPUs (AMD EPYC).", "Together these used 91 vCPU-minutes."]}}